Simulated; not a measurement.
{"formula": "AuIn2", "space_group": "Fm-3m", "property": "the elastic constants, and the bulk, shear and Young's moduli", "method": {"name": "small strains, starting from the crystal as relaxed in vdW-DF-cx", "program": "VASP 6.6.1", "run_in": "vdW-DF-cx", "as_run": ["VASP strained the relaxed crystal, in vdW-DF-cx."], "in_general": "The cell is strained slightly along each independent direction, its atoms are relaxed, and the elastic constants are read from the stresses, in the ground state's own method and magnetic order. The moduli are Hill's means for a dense polycrystal at 0 K. They say how a perfect crystal gives at first, and nothing of when it yields or breaks. Our DFT code, VASP or ABINIT gives the forces and stresses, and our own scripts fit the constants to them. Outside our DFT code they also relax the atoms, and they correct VASP's stress for its cutoff."}, "notes": ["VASP strained the relaxed crystal, in vdW-DF-cx."], "values": {"bulk_modulus_in_GPa": 65, "shear_modulus_in_GPa": 20, "Young's_modulus_in_GPa": 54}, "structure": {"cell": {"a": 6.564}, "sites": [["Au", "4a", 0, 0, 0], ["In", "8c", 0.25, 0.25, 0.25]], "relaxed_in": "vdW-DF-cx", "starting_structure": "a measured one from the Crystallography Open Database"}, "notes_on_the_results": {"notes": ["Elastic constants in GPa (atoms relaxed under strains of about 2%): C₁₁ = 88.9, C₁₂ = 53.0, C₄₄ = 21.4.", "A polycrystal, by Hill's mean: bulk modulus 65.0 GPa, shear modulus 20.0 GPa, Young's modulus 54.3 GPa, Poisson's ratio 0.36."]}, "run_times": {"this_calculation": ["The learned potential PET-OMat, finite-difference Hessian to precondition DFT's relaxation, 2 runs (3 atoms): 8 to 9 s each on 4 vCPUs (Intel Xeon).", "VASP, vdW-DF-cx relaxation in a fixed cell for the elastic constants, 2 runs (3 atoms, 16×16×16 k-mesh): 5.6 min (2 steps) and 6.6 min (3 steps) on 16 vCPUs (Intel Xeon).", "Together these used 3.3 vCPU-hours."]}}